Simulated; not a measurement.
{"formula": "Y2Au3Zn4Al", "space_group": "P-4m2", "property": "Mössbauer parameters", "of": {"nucleus": "197Au"}, "method": {"name": "r²SCAN", "program": "dft", "known_error": "Those of linear gold(I) were 11 to 38% too small, and those of square-planar gold(III) up to 1.9 mm/s off, most of all where the measured one is near zero."}, "notes": ["Spin–orbit coupling is left out, which can move the gradients at and beside Au. In our tests it moved some heavy elements' by next to nothing, and Bi's in Bi₂Se₃ by over half.", "The line was fitted to shifts from −1.47 to +2.45 mm/s, so one outside that range may be further off."], "structure": {"cell": {"a": 4.013, "c": 11.712}, "sites": [["Y", "2g", 0, 0.5, 0.2439], ["Au", "1a", 0, 0, 0], ["Au", "2g", 0, 0.5, 0.6459], ["Zn", "1c", 0.5, 0.5, 0.5], ["Zn", "1d", 0, 0, 0.5], ["Zn", "2g", 0, 0.5, 0.8609], ["Al", "1b", 0.5, 0.5, 0]], "relaxed_in": "r²SCAN", "starting_structure": "a calculated one from the Alexandria database"}, "values": {"sites": {"Au1": {"isomer_shift_mm_per_s": null, "quadrupole_splitting_mm_per_s": -1.18, "Vzz_1e21_V_per_m2": -11.1, "asymmetry": 0, "Vzz_axis": "along c"}, "Au2": {"isomer_shift_mm_per_s": null, "quadrupole_splitting_mm_per_s": -1.77, "Vzz_1e21_V_per_m2": -16.6, "asymmetry": 0.14, "Vzz_axis": "along c (towards a neighbouring Zn)"}}}, "ground_state": {"method": "r²SCAN", "program": "dft", "energy_above_hull_meV_per_atom": 42, "magnetic_order": "none"}, "notes_on_the_results": {"notes": ["The parameters are for atoms at rest. Velocities are for the γ ray of 77.3 keV. The splitting has the sign of eQVzz, for the ground level's tabulated quadrupole moment Q of +547 mb (Stone, IAEA, INDC(NDS)-0833, 2021). A site's number counts its element's sites in the structure's order.", "At Au1 the isomer shift comes out as +3.64 mm/s.", "At Au2 the isomer shift comes out as +5.19 mm/s.", "By Löwdin's projections in the DFT code, Au1's d orbitals hold 9.65 electrons, and dxy + dx²−y² − (dxz + dyz)/2 − dz² is −0.03, with z along the axis of Vzz; Au2's d orbitals hold 9.69 electrons, and dxy + dx²−y² − (dxz + dyz)/2 − dz² is +0.01, with z along the axis of Vzz. These counts move charge from anions to cations, so they compare only between sites with like neighbours, and to about 0.03 electron. A positive imbalance makes Vzz more positive, but uneven p orbitals, which aren't counted, often outweigh it.", "The isomer shift is against a source in Pt, from the density at the nucleus by a straight line that is fitted to the measured shifts of 12 sites. It misses those by nearly a fifth of their range, so the shift isn't given as a value."]}, "run_times": {"this_property": ["r²SCAN single point with electric field gradients (10 atoms, 2,000 k-points): 2.4 min on 4 vCPUs (Intel Xeon).", "r²SCAN single point with electric field gradients on a coarser k-mesh as a check (10 atoms, 968 k-points): 2.0 min on 4 vCPUs (Intel Xeon).", "r²SCAN single point (10 atoms, 432 k-points): 40 s on 4 vCPUs (AMD EPYC).", "Together these used 20 vCPU-minutes."]}}